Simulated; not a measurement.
{"title": "Electromigration barriers: the Zr vacancy on ZrSi(111)", "crystal": {"formula": "ZrSi", "structure": "CrB type", "space group": "Cmcm (63)", "r²SCAN conventional cell's edges in Å, and its angles": [3.769, 9.945, 3.76, 90.0, 90.0, 90.0]}, "face": "An ideal cut, bare and relaxed, with no search for a reconstruction or segregation. It has Si and Zr outermost. Of this plane's 2 ideal cuts it's the lowest in r²SCAN, at the exact composition. Of the 5 densest lattice planes that were compared, this has the lowest r²SCAN surface energy, as the mean of a cut's two sides. Those cuts are all between whole layers. A face with only part of its top layer wasn't among them, and can be lower.", "method": "Plane-wave PAW DFT, in a periodic slab of 64 atoms, 8.7 Å thick, with its lowest layers held, about 15 Å of vacuum and a dipole correction, at the perfect crystal's lattice at 0 K, with no spin–orbit coupling or zero-point energy. The learned potential PET-MAD proposed the starting structures, and gives none of the values. Structures and vibrations are r²SCAN's, without spin, with 0.25 eV of Gaussian smearing and k-points about 0.24 Å⁻¹ apart. Energies are single points on an interpolated mesh that is twice as fine, extrapolated from 0.15 eV of smearing to none, each with a search for lower electronic and magnetic states at 0.30 Å⁻¹. PBEsol and RPBE take those structures, scaled to their own volumes of the crystal. The smooth cutoff's middle is 360 eV in r²SCAN and 360 eV in the others. The vibrations of the saddle of hop 1 were run separately, in 3 minutes on an H100, and aren't among its listed runs.", "lab_check": "This method missed its lab check. The main method differed from 11 measured barriers of a metal's own adatom, on faces of Al, Cu, Ir, Rh and W, by 22% on average (9 too high), and gave no value for 1 more. Our limit for passing is 20%. Vacancies, formation energies and compounds' faces are unchecked.", "our_tests": "In r²SCAN, on pure metals, larger slabs moved 47 defects' easiest barriers on average by 5% of their mean size (0.29 eV at most, and 8 by over 10%), their formation energies by 10% (0.22 eV, and 22), and 39 activation energies by 4% (0.28 eV, and 7). Denser k-points moved barriers and activation energies by under 1% on average, and δD's prefactor by up to twofold. Compounds' faces weren't tested so. A search can miss a lower form or route. ", "about": "As this defect travels it carries 1 Zr atom the other way. A migration barrier is the highest saddle of the lowest route found on which the defect advances without end, over the lowest form that has the same atoms, which needn't lie on that route. How much it carries depends on its number too, so the activation energy adds its formation energy, with atoms taken from or given to the bulk. That is an effective energy at 300 °C, with the chemical potentials that the bulk's single defects set at the exact composition. δD is its number per area in equilibrium, with its vibrations' entropy, times its diffusion coefficient and an atom's volume, on a terrace with no steps or thermal expansion. Neither δD nor the activation energy is given where it forms for under 0.15 eV in this slab, since a face with so cheap a defect wouldn't stay as it was cut. Rates are from classical harmonic transition-state theory, with the forms in equilibrium with each other, and are poor for barriers under about 0.15 eV. All methods use r²SCAN's vibrations of all the free atoms, in which any mode under 0.7 THz counts as that, but for a saddle's unstable one. Diffusion is that of a walk on the listed hops. A hop with no prefactor of its own takes that of r²SCAN's limiting one, and a form with no vibrations of its own takes the entropy of r²SCAN's lowest. The walk's count of parallel paths can be threefold off. The temperatures stand for a working chip, an accelerated test and the hottest step in making its wiring, at zero pressure. The current's force isn't calculated here. Lengths are in Å, volumes in Å³, charges in e and moments in μB. Bader charges are rough, and are left out where the program found their basins unstable.", "search": {"about": "The potential tried hops of near atoms of either element into an empty site, and of two in a chain where one alone fell back. The defect had to stay within about 5 Å across, with at most three further misplaced atoms or empty sites, and no deeper than 1.6 Å. That width left out its displaced neighbours. A second search, from another seed, went on from the first. It sought no saddle over 7 eV. r²SCAN screened the likely hops by single points, and refined the lowest routes by climbing-image elastic bands.", "on the potential": {"forms": 53, "elastic bands": 189}, "in r²SCAN": {"single points": 7, "relaxations": 2, "elastic bands": 2}}, "supercell": [[10.635, 0.0, 0.0], [2.6714, 10.3072, 0.0], [0.0, 0.0, 24.0]], "top layers of the clean face, in r²SCAN": {"Si": {"mean Bader charge": -1.28}, "Zr": {"mean Bader charge": 1.36}}, "forms, with energies over each method's lowest": [{"form": 1, "energy, eV": {"r²SCAN": 0.0, "PBEsol": 0.0, "RPBE": 0.0}, "in r²SCAN": {"parts": [{"part": "Zr vacancy", "site's depth under the top": 0.4, "neighbours": {"Si": "1 at 2.52, 1 at 2.73, 1 at 2.80, 1 at 2.81, 1 at 2.88", "Zr": "1 at 3.29"}, "neighbours in the perfect cell": {"Si": "1 at 2.66, 1 at 2.70, 1 at 2.73, 1 at 2.80, 1 at 2.81", "Zr": "1 at 3.28"}, "neighbours' mean Bader charges": {"Si": -1.06, "Zr": 1.38}}], "structure": {"elements, in order": "Si12Zr12Si20Zr19", "positions": [[2.5891, 1.3737, 6.5], [5.3746, 4.7798, 7.3848], [3.9248, 3.7839, 9.0714], [3.9248, 6.5273, 6.5], [6.7103, 9.9334, 7.3848], [5.2605, 8.9375, 9.0714], [7.9066, 1.3737, 6.5], [10.6921, 4.7798, 7.3848], [9.2423, 3.7839, 9.0714], [9.2423, 6.5273, 6.5], [12.0278, 9.9334, 7.3848], [10.578, 8.9375, 9.0714], [2.6322, 4.1124, 6.6727], [5.3314, 2.0411, 7.2121], [2.6322, 1.369, 9.2442], [3.9679, 9.266, 6.6727], [6.6671, 7.1947, 7.2121], [3.9679, 6.5226, 9.2442], [7.9497, 4.1124, 6.6727], [10.6489, 2.0411, 7.2121], [7.9497, 1.369, 9.2442], [9.2854, 9.266, 6.6727], [11.9846, 7.1947, 7.2121], [9.2854, 6.5226, 9.2442], [5.3766, 2.0365, 9.9483], [3.9088, 1.0594, 11.6355], [1.416, 4.4591, 12.6583], [5.3584, 3.483, 14.3389], [1.3257, 1.6237, 15.1132], [6.7116, 7.1897, 9.9576], [5.2408, 6.2101, 11.6503], [2.6892, 9.6008, 12.5152], [6.6221, 8.6388, 14.4462], [2.6883, 6.8637, 15.1288], [10.703, 2.041, 9.9449], [9.2438, 1.0448, 11.6174], [6.7099, 4.4443, 12.5092], [10.6158, 3.4821, 14.4148], [6.7394, 1.6898, 15.1601], [12.0316, 7.1885, 9.9519], [10.5963, 6.1798, 11.6411], [8.0083, 9.6102, 12.5173], [11.9419, 8.6676, 14.457], [8.0766, 6.8346, 15.174], [1.358, 4.4502, 9.8043], [3.988, 3.7838, 11.8309], [1.3434, 1.7103, 12.347], [3.9799, 1.0767, 14.3114], [2.6993, 9.603, 9.775], [5.3064, 8.9448, 11.8321], [2.6763, 6.8871, 12.3702], [5.3315, 6.2372, 14.3302], [3.9878, 9.3037, 14.8271], [6.669, 4.4507, 9.7901], [9.3054, 3.7769, 11.8346], [6.6778, 1.7192, 12.3465], [9.3116, 1.0855, 14.3011], [8.0074, 4.1487, 14.8135], [8.0135, 9.6023, 9.7836], [10.6236, 8.9336, 11.8379], [8.0024, 6.8645, 12.3712], [10.6663, 6.2445, 14.3382], [9.3126, 9.3218, 14.8164]]}}}, {"form": 2, "energy, eV": {"r²SCAN": 0.68, "PBEsol": 0.75, "RPBE": 0.64}, "in r²SCAN": {"parts": [{"part": "Zr vacancy", "site's depth under the top": 0.9}]}}], "hops, with energies likewise": [{"hop": 1, "from form": 2, "to form": 1, "moves": ["Zr goes 3.4 Å, from Zr's site to Zr's site"], "saddle, eV": {"r²SCAN": 2.6, "PBEsol": 2.63, "RPBE": 2.44}, "r²SCAN Vineyard prefactor from form 1, THz": 15.0}, {"hop": 2, "from form": 1, "to form": 2, "moves": ["Zr goes 3.36 Å, from Zr's site to Zr's site"], "saddle, eV": {"r²SCAN": 2.66, "PBEsol": 2.72, "RPBE": 2.51}, "r²SCAN Vineyard prefactor from form 1, THz": 9.6}], "directions": {"along [1-10]": {"note": "In r²SCAN the lowest routes run no nearer than 75° to this direction, and count by their component. To go straight that way takes a higher hop.", "the hops in one period of r²SCAN's route, each in some orientation and sense": [2, 1], "limiting hop": {"r²SCAN": 2, "PBEsol": 2, "RPBE": 2}, "migration barrier, eV": {"r²SCAN": 2.66, "PBEsol": 2.72, "RPBE": 2.51, "spread": "0.21 eV, or 8% of their mean size"}, "activation energy, with its formation, eV": {"r²SCAN": 3.91, "PBEsol": 3.99, "RPBE": 3.64, "spread": "0.35 eV, or 9% of their mean size"}, "rates": {"r²SCAN unstable mode, i THz": 2.5, "r²SCAN Vineyard prefactor from form 1, in the fixed cell, THz": 9.6, "log10 of the passages over one such saddle each way, per second, over the number of defects in the lowest form": {"100 °C": {"r²SCAN": -23.0, "PBEsol": -23.7, "RPBE": -20.9, "spread": 2.8}, "300 °C": {"r²SCAN": -10.4, "PBEsol": -10.9, "RPBE": -9.1, "spread": 1.8}, "400 °C": {"r²SCAN": -6.9, "PBEsol": -7.4, "RPBE": -5.8, "spread": 1.6}}}, "log10 of the defect's own diffusion coefficient at 300 °C, in cm²/s": {"r²SCAN": -26.2, "PBEsol": -26.7, "RPBE": -24.9}, "log10 of δD, in cm³/s": {"100 °C": {"r²SCAN": -63.3, "PBEsol": -64.4, "RPBE": -59.7, "spread": 4.7}, "300 °C": {"r²SCAN": -44.9, "PBEsol": -45.6, "RPBE": -42.6, "spread": 3.0}, "400 °C": {"r²SCAN": -39.8, "PBEsol": -40.4, "RPBE": -37.8, "spread": 2.6}}, "limiting saddle, in r²SCAN": {"moving atoms": [{"element": "Zr", "off the straight line": 0.3, "neighbours": {"Si": "2 at 2.59, 1 at 2.92, 1 at 3.04", "Zr": "1 at 2.91, 1 at 2.99"}, "Bader charge": 1.17}], "structure": {"elements, in order": "Si12Zr12Si20Zr19", "positions": [[2.5891, 1.3737, 6.5], [5.3746, 4.7798, 7.3848], [3.9248, 3.7839, 9.0714], [3.9248, 6.5273, 6.5], [6.7103, 9.9334, 7.3848], [5.2605, 8.9375, 9.0714], [7.9066, 1.3737, 6.5], [10.6921, 4.7798, 7.3848], [9.2423, 3.7839, 9.0714], [9.2423, 6.5273, 6.5], [12.0278, 9.9334, 7.3848], [10.578, 8.9375, 9.0714], [2.6322, 4.1124, 6.6727], [5.3314, 2.0411, 7.2121], [2.6322, 1.369, 9.2442], [3.9679, 9.266, 6.6727], [6.6671, 7.1947, 7.2121], [3.9679, 6.5226, 9.2442], [7.9497, 4.1124, 6.6727], [10.6489, 2.0411, 7.2121], [7.9497, 1.369, 9.2442], [9.2854, 9.266, 6.6727], [11.9846, 7.1947, 7.2121], [9.2854, 6.5226, 9.2442], [5.384, 2.0205, 9.9411], [3.917, 1.0213, 11.6384], [1.5225, 4.494, 12.6788], [5.489, 3.3008, 14.3322], [1.3734, 1.6349, 15.1462], [6.6863, 7.1774, 9.9772], [5.1908, 6.2011, 11.7865], [2.7274, 9.6647, 12.5037], [6.6645, 8.5936, 14.3806], [2.4599, 7.1861, 15.4239], [10.713, 2.0577, 9.9513], [9.2497, 1.0694, 11.6141], [6.6916, 4.4379, 12.5422], [10.675, 3.5431, 14.4615], [6.8363, 1.6376, 15.2236], [12.0289, 7.1969, 9.929], [10.5834, 6.1952, 11.6412], [8.0123, 9.6, 12.5278], [11.8696, 8.7957, 14.3332], [8.1867, 6.8727, 15.1916], [1.3651, 4.4647, 9.8223], [3.9915, 3.7313, 11.7686], [1.3695, 1.7449, 12.3552], [4.0135, 1.0671, 14.3264], [2.6971, 9.618, 9.7775], [5.3041, 8.9231, 11.8445], [2.5943, 7.0014, 12.3417], [3.8074, 5.262, 14.331], [3.9844, 9.315, 14.8203], [6.6601, 4.4506, 9.8094], [9.3229, 3.7911, 11.8541], [6.6901, 1.7035, 12.3357], [9.3696, 1.165, 14.3044], [8.0275, 4.1708, 14.8286], [8.005, 9.5832, 9.7933], [10.6014, 8.9496, 11.8104], [7.9811, 6.8607, 12.4036], [10.7166, 6.2889, 14.3329], [9.2884, 9.3166, 14.8476]]}}}, "across [1-10]": {"note": "In r²SCAN the lowest routes run no nearer than 15° to this direction, and count by their component. To go straight that way takes a higher hop.", "the hops in one period of r²SCAN's route, each in some orientation and sense": [2, 1], "limiting hop": {"r²SCAN": 2, "PBEsol": 2, "RPBE": 2}, "energies and rates": "the same as along [1-10]", "log10 of the defect's own diffusion coefficient at 300 °C, in cm²/s": {"r²SCAN": -25.1, "PBEsol": -25.5, "RPBE": -23.7}, "log10 of δD, in cm³/s": {"100 °C": {"r²SCAN": -62.1, "PBEsol": -63.2, "RPBE": -58.5, "spread": 4.7}, "300 °C": {"r²SCAN": -43.8, "PBEsol": -44.4, "RPBE": -41.4, "spread": 3.0}, "400 °C": {"r²SCAN": -38.7, "PBEsol": -39.2, "RPBE": -36.7, "spread": 2.5}}}}, "for reference, copper's vacancy on (111), calculated alike": {"migration barrier, eV": {"r²SCAN": 0.74, "PBEsol": 0.75, "RPBE": 0.63}, "activation energy, with its formation, eV": {"r²SCAN": 1.61, "PBEsol": 1.68, "RPBE": 1.35}}, "run_times": ["r²SCAN relaxation of the crystal, and its stresses in each functional, in the DFT code (4 atoms): 122 s on 16 vCPUs (AMD EPYC).", "r²SCAN relaxation of the clean face in the DFT code (16 atoms): 19 s on 16 vCPUs (Intel Xeon).", "r²SCAN relaxation, 3 runs (63 to 64 atoms): 9 to 12 s each on one H100.", "r²SCAN single point, with a search for lower electronic states, in the DFT code, 5 runs (63 to 64 atoms): 19 to 28 s each on one H100.", "PBEsol single point, with a search for lower electronic states, in the DFT code, 5 runs (63 to 64 atoms): 15 to 22 s each on one H100.", "RPBE single point, with a search for lower electronic states, in the DFT code, 5 runs (63 to 64 atoms): 14 to 21 s each on one H100.", "r²SCAN vibrations in the DFT code (64 atoms): 47 s on one H100.", "search for forms and paths on a learned potential (63 atoms): 705 s on 16 vCPUs (Intel Xeon).", "r²SCAN single points on proposed structures in the DFT code, 2 runs (63 atoms): 7 to 13 s each on one H100.", "r²SCAN climbing-image elastic band in the DFT code, 2 runs (63 atoms): 21 to 23 s each on one H100.", "r²SCAN vibrations, for some of the atoms, in the DFT code, 6 runs (63 atoms): 50 to 66 s each on one H100.", "search for forms and paths on a learned potential (63 atoms): 438 s on 32 vCPUs (Intel Xeon)."]}